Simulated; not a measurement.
{"formula": "LaNbO4", "space_group": "I4_1/a", "property": "surface energy and band edges", "of": {"face": "(1 0 1)", "termination": "LaO, with O at 0.45 Å beneath it as cut"}, "method": {"name": "r²SCAN on a slab, with HSE06 for the band edges that are marked so", "program": "dft", "known_error": "In our tests on ten faces, ionisation energies were on average 0.4 eV off in HSE06 and 0.8 in r²SCAN, and up to 1.1 and 1.7 too low (MgO), and seven faces' affinities 0.3 and 0.4 eV off on average, and up to 0.9 and 1.2; the surface energy is untested."}, "notes": ["The cut breaks 17.3 La–O (2.51 Å) bonds per nm², for the two new faces together.", "The slab is bare and stoichiometric. A learned potential (PET-OMat) chose its cut and starting positions, from which r²SCAN relaxed it, with its middle held. A reconstruction may have been missed.", "The remaining notes are on the crystal's structure and ground state.", "In a wide-gap oxide of Ti, V, Nb, Ta, Mo or W, the gap in r²SCAN is typically 0 to 15% below the measured edge of absorption, by our tests."], "structure": {"origin_choice": 2, "cell": {"a": 5.406, "c": 11.625}, "sites": [["La", "4a", 0, 0.25, 0.125], ["Nb", "4b", 0, 0.25, 0.625], ["O", "16f", 0.1609, 0.0067, 0.7109]], "relaxed_in": "r²SCAN", "starting_structure": "a calculated one from the Materials Project", "slab": {"atoms": 60, "thickness_A": 24.5, "surface_cell": {"a": 5.41, "b": 6.96, "gamma": 112.9}}}, "values": {"surface_energy_J_per_m2": 1.03, "ionisation_energy_eV": 5.6, "electron_affinity_eV": 0.93, "ionisation_energy_hse06_eV": 6.29, "electron_affinity_hse06_eV": 0.51, "gap_at_face_eV": 4.68, "tensile_surface_stress_averaged_over_directions_N_per_m": 0.7, "outer_atoms_move_out_from_slab_middle_A": {"O": 0.11, "La": -0.23}}, "ground_state": {"method": "r²SCAN", "program": "dft", "energy_above_hull_meV_per_atom": 0, "magnetic_order": "none"}, "run_times": {"this_property": ["The learned potential PET-OMat, first guess at the structure, which DFT may not use (12 atoms): 8 s on 4 vCPUs (AMD EPYC).", "The learned potential PET-OMat, screening and relaxations of candidate slabs, 3 runs (at most 128 atoms): from 59 s (1 face) to 7.8 min (12 faces) on 16 vCPUs, summing to 11 min.", "r²SCAN relaxation in a fixed cell, 6 runs (9 k-points, cell with vacuum): from 13 s (24 atoms, 9 steps) to 36 s (72 atoms, 7 steps) on 16 vCPUs, summing to 2.0 min.", "r²SCAN single point, 6 runs: from 9 s (12 atoms, 80 k-points) to 21 s (24 atoms, 16 k-points, cell with vacuum) on 4 vCPUs (AMD EPYC), summing to 82 s.", "r²SCAN single point, 6 runs (cell with vacuum): from 10 s (48 atoms, 9 k-points) to 19 s (72 atoms, 9 k-points) on 16 vCPUs (AMD EPYC), summing to 77 s.", "r²SCAN single point with band energies, 3 runs (cell with vacuum): from 33 s (36 atoms, 16 k-points, bands at 38 k-points) to 56 s (60 atoms, 12 k-points, bands at 29 k-points) on 16 vCPUs (AMD EPYC), summing to 2.3 min.", "r²SCAN single point with band energies, 2 runs (12 atoms, bands at 1 k-point): 5 s (32 k-points) and 6 s (4×4×4 k-mesh) on 4 vCPUs (AMD EPYC).", "HSE06 single point with band energies (12 atoms, 32 k-points, bands at 4 k-points): 16 s on 16 vCPUs (AMD EPYC).", "HSE06 single point, 3 runs (cell with vacuum): from 4.8 min (24 atoms, 9 k-points) to 51 min (48 atoms, 4 k-points) on 16 vCPUs, summing to 62 min.", "Together these used 21 vCPU-hours.", "These runs were for 3 cuts of its faces together."]}}